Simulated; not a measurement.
{"formula": "SrAgGaF6", "space_group": "P-31c", "property": "orbital make-up of the electronic states", "method": {"name": "r²SCAN, with Löwdin's projections of the states", "program": "our DFT code", "known_error": "In our tests on 61 crystals, our DFT code and VASP agreed within 0.05 eV on a centre and 1 point on a share nine times in ten, but another choice of orbitals often changes a share by 10 to 60% of itself, and typically moves a centre by 0.1 eV, or by 0.3 for an early metal's d and 0.7 for a metal's p."}, "notes": ["Our DFT code projects the states on free atoms' orbitals, made orthogonal by Löwdin's method, and our own script averages over energy, so counts and shares are approximate.", "A shell's centre is the mean energy of the middle 80% of its filled states, over all its element's atoms, and its marks are the means around their 10% and 90% points. Its count includes its share of the bonds, so a formally empty shell has one too.", "What a shell has below the lowest energy that is counted, as in the 2s bands of N, O and F, is left out, so its count can be short.", "Energies are from the valence-band top, and states are counted down to −12 eV, or −17 for Ga 4s. A shell may have gaps between its marks, so its centre is a mean and needn't be a level. Weight in a distant band can pull a mark far out, and the centre too.", "The shares of the highest filled and the lowest empty state are means over any states that are degenerate with them. Those within 0.3 eV can differ, since a flatter band nearby can outweigh that state.", "The empty d shell of Sr is projected on for the shares, and not for the counts.", "The d shell of Sr is wide enough to take in part of the neighbours' states, so its weight in the filled states can be too high.", "The remaining notes are on the crystal's structure and ground state.", "r²SCAN puts Cu's and Ag's filled d levels too high, so such a compound's gap is typically 1 to 2 eV too narrow, and can close."], "caution": "Some of these results are doubtful; see the notes after them.", "values": {"filled_shells": {"Ag 4d": {"electrons_per_atom": 10.0, "centre_eV": -0.6, "lower_mark_eV": -2.0, "upper_mark_eV": -0.1}, "Ga 4s": {"electrons_per_atom": 0.4, "centre_eV": -6.94, "lower_mark_eV": -7.0, "upper_mark_eV": -6.6}, "Ga 4p": {"electrons_per_atom": 0.5, "centre_eV": -5.04, "lower_mark_eV": -5.3, "upper_mark_eV": -3.7}, "F 2p": {"electrons_per_atom": 5.7, "centre_eV": -3.65, "lower_mark_eV": -5.4, "upper_mark_eV": -2.6}}, "shares_within_0.3_eV_of_the_valence_band_top_percent": {"Ag 4d": 84, "F 2p": 15, "the rest": 1}, "shares_within_0.3_eV_of_the_conduction_band_bottom_percent": {"Ga 4s": 9, "F 2p": 4, "Ga 4p": 1, "Ag 4d": 1, "the rest": 86}, "shares_of_the_highest_filled_state_percent": {"Ag 4d": 80, "F 2p": 19, "the rest": 1}, "shares_of_the_lowest_empty_state_percent": {"Ga 4s": 8, "F 2p": 2, "Ag 4d": 1, "the rest": 89}}, "structure": {"cell": {"a": 5.975, "c": 8.471}, "sites": [["Ag", "2b", 0, 0, 0], ["Sr", "2c", "1/3", "2/3", 0.25], ["Ga", "2d", "2/3", "1/3", 0.25], ["F", "12i", 0.0683, 0.4009, 0.6272]], "relaxed_in": "r²SCAN", "starting_structure": "a calculated one from the Alexandria database"}, "ground_state": {"method": "r²SCAN", "program": "our DFT code", "energy_above_hull_meV_per_atom": 68, "magnetic_order": "none"}, "notes_on_the_results": {"notes": ["The rest of the states lies in shells that aren't named, such as most elements' outer s, or in no orbital, as between the atoms. At the conduction-band bottom it is so large that the named shells are a poor description. Most metals' empty p shells aren't projected on, so their neighbours' counts and shares take in part of that weight."]}, "run_times": {"this_property": ["Our DFT code, r²SCAN single point with density of states, 2 runs (18 atoms, 75 k-points, 847-point k-mesh for the density of states): 16 to 18 s each on 16 vCPUs (AMD EPYC).", "Of these, the runs added for the analysis of the shells (methods run: r²SCAN) used 4.3 vCPU-minutes.", "Of these, the runs added for the analysis of the band edges (methods run: r²SCAN) used 4.8 vCPU-minutes.", "A calculation may also rest on runs that weren't added for it."]}}